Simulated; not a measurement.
{"formula": "Hf2TiNi4Sb4", "space_group": "I-42m", "property": "Raman spectrum", "method": {"name": "harmonic modes at Γ, from force constants, Born charges and Raman tensors by perturbation theory in r²SCAN, with Placzek's formula for a powder's areas at 532 nm and 300 K, off resonance", "program": "The DFT code, with our own scripts for the modes, their symmetries and their areas", "known_error": "In our tests on 40 insulators, half of 110 measured Raman lines were met within 1.4%, and nine in ten within 7%; the line of largest area was the one that is measured strongest in 8 of 10 crystals (whose spectra we took from memory), and no efficiency was set against a measured one."}, "notes": ["Strongest means of largest area. Widths aren't calculated, and a narrow line may stand taller.", "Only a few kinds of bond are examined in naming a mode's motion, so it may also stretch others.", "Stability away from Γ wasn't calculated.", "The values leave out spin–orbit coupling."], "caution": "Some of these results are doubtful; see the notes after them.", "values": {"lines_allowed_by_symmetry": 19, "strongest_line_cm-1": 229, "strongest_line_percent_of_area": 24, "strongest_line_efficiency_1e-9_per_cm_per_sr": 1800, "total_efficiency_1e-9_per_cm_per_sr": 7600, "lines": [{"frequency_cm-1": 97, "symmetry": "E", "area_percent_of_strongest": 4, "kinetic_energy_and_motion": "Hf 56%, Sb 41%"}, {"frequency_cm-1": 108, "symmetry": "B2", "area_percent_of_strongest": 5, "kinetic_energy_and_motion": "Sb 63%, Hf 30%"}, {"frequency_cm-1": 112, "symmetry": "E", "area_percent_of_strongest": 1, "kinetic_energy_and_motion": "Sb 75%, Hf 22%"}, {"frequency_cm-1": 112, "symmetry": "A1", "area_percent_of_strongest": 2, "kinetic_energy_and_motion": "Sb 90%"}, {"frequency_cm-1": 126, "symmetry": "E", "area_percent_of_strongest": 2, "kinetic_energy_and_motion": "Sb 72%"}, {"frequency_cm-1": 141, "symmetry": "B1", "area_percent_of_strongest": 19, "kinetic_energy_and_motion": "Hf 94%"}, {"frequency_cm-1": 164, "symmetry": "E", "area_percent_of_strongest": 59, "kinetic_energy_and_motion": "Ni 45%, Hf 32%, Sb 21%"}, {"frequency_cm-1": 171, "symmetry": "E", "area_percent_of_strongest": 11, "kinetic_energy_and_motion": "Ni 44%, Sb 38%"}, {"frequency_cm-1": 194, "symmetry": "B2", "area_percent_of_strongest": 8, "kinetic_energy_and_motion": "Ni 75%; stretches Ni–Sb"}, {"frequency_cm-1": 203, "symmetry": "B2", "area_percent_of_strongest": 23, "kinetic_energy_and_motion": "Sb 58%, Hf 20%, Ti 20%"}, {"frequency_cm-1": 213, "symmetry": "E", "area_percent_of_strongest": "<1", "kinetic_energy_and_motion": "Sb 50%, Ni 34%; stretches Ni–Sb"}, {"frequency_cm-1": 219, "symmetry": "A1", "area_percent_of_strongest": 26, "kinetic_energy_and_motion": "Ni 92%; stretches Ni–Sb"}, {"frequency_cm-1": 220, "symmetry": "B1", "area_percent_of_strongest": 18, "kinetic_energy_and_motion": "Ni 94%; stretches Ni–Sb"}, {"frequency_cm-1": 224, "symmetry": "B2", "area_percent_of_strongest": 6, "kinetic_energy_and_motion": "Ni 60%, Sb 18%; stretches Ni–Sb"}, {"frequency_cm-1": 229, "symmetry": "A1", "area_percent_of_strongest": 100, "kinetic_energy_and_motion": "Ni 98%; stretches Ni–Sb"}, {"frequency_cm-1": 229, "symmetry": "E", "area_percent_of_strongest": 2, "kinetic_energy_and_motion": "Ni 57%, Sb 28%, Hf 15%; stretches Ni–Sb"}, {"frequency_cm-1": 236, "symmetry": "E", "area_percent_of_strongest": 38, "kinetic_energy_and_motion": "Ni 69%, Sb 20%; stretches Ni–Sb"}, {"frequency_cm-1": 246, "symmetry": "B2", "area_percent_of_strongest": 33, "kinetic_energy_and_motion": "Ti 47%, Ni 42%"}, {"frequency_cm-1": 257, "symmetry": "E", "area_percent_of_strongest": 67, "kinetic_energy_and_motion": "Ti 68%, Ni 20%"}], "optical_modes_by_where_symmetry_allows_them": {"Raman": "3A1 + 2B1", "Raman and infrared": "5B2 + 9E", "neither Raman nor infrared": "2A2"}, "mean_electronic_permittivity": 18.43}, "structure": {"cell": {"a": 5.988, "c": 11.842}, "sites": [["Hf", "4d", 0, 0.5, 0.25], ["Ti", "2a", 0, 0, 0], ["Ni", "8i", 0.2344, 0.2344, 0.1264], ["Sb", "4c", 0, 0.5, 0], ["Sb", "4e", 0, 0, 0.2637]], "relaxed_in": "r²SCAN", "starting_structure": "a calculated one from the Open Quantum Materials Database"}, "ground_state": {"method": "r²SCAN", "program": "dft", "energy_above_hull_meV_per_atom": 9, "magnetic_order": "none"}, "notes_on_the_results": {"notes": ["The line at 257 cm⁻¹ is 67% as strong as the strongest, so the calculation's error could make them change places.", "In the vibration at 229 cm⁻¹, with the largest move of an atom taken as 0.1 Å, the first-order changes of length include +0.03 Å for Ti–Ni (2.49 Å long), −0.10 to +0.06 Å for Ni–Sb (2.57 to 2.60 Å long, and changing most at 2.57) and −0.05 Å for Hf–Ni (2.58 Å long).", "For the three strongest lines, the sites with at least 15% of the kinetic energy are: Ni (98%) in the A1 line at 229 cm⁻¹; Ti (68%) and Ni (20%) in the E line at 257 cm⁻¹; Ni (45%), Hf (32%) and Sb2 (20%) in the E line at 164 cm⁻¹. An element's sites are numbered in the structure's order.", "With a least direct gap of only 0.92 eV in r²SCAN, the Raman strengths are rough, and in our test a gap of 1.2 eV gave ZnO the wrong strongest line. They grow fast as a gap narrows, so any error in the gap shows in them, and a laser of 2.33 eV that is near the real gap, or above it, gives other strengths, by resonance.", "Polar modes are given at their transverse frequencies, with only the Raman area that is scattered within about 15 cm⁻¹ of those. Their longitudinal and oblique waves scatter at other frequencies, up to 272 cm⁻¹, and are left out of the lines, the total and the shares.", "The remaining notes are on the crystal's structure and ground state.", "Without spin–orbit coupling, a narrow gap in r²SCAN of a compound of Sb, Te, Hg or Tl can be too wide as well as too narrow."]}, "run_times": {"this_property": ["r²SCAN DFPT Γ-point phonons, permittivity and Born charges with their ground state (11 atoms, 147 k-points, further k-points of its own for the field's response): 1.7 min on 16 vCPUs (Intel Xeon).", "r²SCAN DFPT Raman tensors and χ⁽²⁾ with their ground state (11 atoms, 4×4×4 k-mesh, 7×7×7 k-mesh for the density and further k-points of its own for the field's response): 8.2 min on 16 vCPUs (Intel Xeon).", "Together these used 2.7 vCPU-hours."]}}